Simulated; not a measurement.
{"formula": "CaLa2Y2", "space_group": "R-3m", "property": "altermagnetism and spin splitting", "method": {"name": "r²SCAN", "program": "dft", "known_error": "Its classing of a given order agreed with a second analysis for all 137 antiferromagnets in our tests, so it is as sure as the calculated order and structure."}, "notes": ["The remaining notes are on the crystal's structure and ground state.", "r²SCAN can give a metal moments that are too large, or that the real one lacks, and can choose the wrong order."], "values": {"is_altermagnet": false, "largest_spin_moment_within_a_sphere_μB": 0.06}, "structure": {"cell": {"a": 3.732, "c": 46.362}, "sites": [["Ca", "3a", 0, 0, 0], ["La", "6c", 0, 0, 0.4041], ["Y", "6c", 0, 0, 0.1984]], "relaxed_in": "r²SCAN", "starting_structure": "a calculated one from the Alexandria database"}, "ground_state": {"method": "r²SCAN", "program": "dft", "energy_above_hull_meV_per_atom": 27, "magnetic_order": "antiferromagnetic"}, "notes_on_the_results": {"notes": ["In the calculated order, spins are parallel out to 6.46 Å, and opposed in all of the La–La pairs at 6.90 Å and in none at 7.46 Å. The real crystal's pattern can be another.", "It isn't an altermagnet, since an inversion takes one spin's atoms to the other's, which makes the two spins' bands the same at every k-point. None of the orders that were searched is one."]}}